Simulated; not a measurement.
{"formula": "VNiRuIr", "space_group": "Pmmm", "property": "Bader charges", "method": {"name": "r²SCAN, with Bader's analysis of the density", "program": "our DFT code", "known_error": "In our tests on over 100 crystals, our DFT code's and VASP's mean charges of an element differed by 0.01 e in the median, and by about 0.3 e at most, in perchlorates, where our DFT code's match a calculation with all the electrons."}, "notes": ["A Bader charge is not an oxidation state: in a salt it's usually smaller, and in an alloy it also counts how the atoms share the space.", "Our own script averages the atoms' charges, and gives any maximum of the density on a bond between two like atoms of a non-metal or metalloid to those atoms.", "Electrons between the atoms, as in an electride, count as an atom's unless the density has a maximum there.", "The values leave out spin–orbit coupling."], "values": {"mean_charges_e": {"V": 1.28, "Ni": -0.09, "Ru": -0.3, "Ir": -0.9}, "mean_basin_volumes_Å3": {"V": 8.7, "Ni": 10.7, "Ru": 14.6, "Ir": 17.0}}, "structure": {"cell": {"a": 3.544, "b": 3.754, "c": 3.826}, "sites": [["V", "1a", 0, 0, 0], ["Ni", "1g", 0, 0.5, 0.5], ["Ru", "1f", 0.5, 0.5, 0], ["Ir", "1d", 0.5, 0, 0.5]], "relaxed_in": "r²SCAN", "starting_structure": "a calculated one from the Alexandria database"}, "ground_state": {"method": "r²SCAN", "program": "our DFT code", "energy_above_hull_meV_per_atom": 0, "magnetic_order": "none"}, "run_times": {"this_property": ["Our DFT code, r²SCAN single point with Bader charges (4 atoms, 4,056 k-points): 38 s on 4 vCPUs (AMD EPYC)."]}}